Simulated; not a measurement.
{"material": "amorphous Sn₇₆Mg₁₉Ga₅ oxide", "nominal_atomic_percent": {"Ga": 1.8, "Mg": 6.82, "O": 64.09, "Sn": 27.29}, "how_its_cells_were_made": "The learned potential PET-MAD-S 1.6 cooled 6 melts of about 102 atoms (starting temperature 3300 to 3700 K) at 73 to 240 K/ps, with its pressure corrected to DFT's, to 45% of their starting temperature, and then to 300 K in a few ps. VASP, in r²SCAN+rVV10 without spin, then relaxed each glass's atoms and volume at 0 K. Springs kept the hot anions from pairing. So fast a quench leaves more disorder than a real glass has, and the composition may really crystallise or unmix.", "cell": "Number 1 of 6. One cell's values scatter about the glass's.", "atoms_in_the_cell": {"Ga": 2, "Mg": 7, "O": 64, "Sn": 27}, "structure": {"method": "A learned potential's quench, last relaxed in r²SCAN+rVV10 by our DFT code.", "cubic_cell_side_angstrom": 10.796, "positions_angstrom": {"Ga": [[4.06, 3.79, 9.69], [8.81, 9.29, 0.57]], "Mg": [[2.48, 2.95, 2.82], [6.36, 8.27, 4.92], [5.77, 8.47, 1.26], [0.25, 8.06, 1.67], [1.3, 2.53, 9.96], [8.24, 3.75, 0.18], [0.58, 10.54, 6.85]], "O": [[7.86, 0.58, 4.06], [3.16, 2.66, 4.71], [7.63, 5.44, 10.02], [7.08, 4.04, 1.87], [4.15, 7.91, 2.65], [9.27, 2.64, 1.74], [9.39, 5.33, 3.31], [4.32, 9.68, 8.02], [9.07, 1.4, 6.45], [7.96, 4.35, 7.03], [5.6, 10.36, 5.37], [2.37, 4.45, 9.98], [3.67, 0.91, 6.54], [10.4, 8.55, 10.55], [3.08, 1.08, 2.15], [1.04, 2.92, 1.22], [8.49, 3.19, 4.44], [0.73, 3.58, 3.71], [10.06, 6.81, 6.03], [10.27, 9.56, 5.41], [0.15, 1.33, 8.61], [1.6, 8.57, 3.08], [4.61, 7.79, 5.73], [3.63, 4.82, 2.55], [1.08, 6.18, 1.93], [4.98, 5.3, 10.36], [7.14, 9.53, 10.79], [7.45, 6.37, 4.81], [0.96, 1.51, 6.04], [2.52, 8.82, 0.52], [9.85, 4.96, 0.38], [5.53, 2.09, 3.11], [8.0, 7.54, 8.66], [9.9, 9.75, 8.0], [6.98, 1.43, 1.08], [7.76, 9.2, 6.04], [2.18, 6.5, 4.87], [10.57, 0.85, 3.57], [4.72, 4.7, 5.48], [6.3, 6.58, 1.83], [1.82, 9.84, 8.68], [9.93, 7.86, 3.48], [5.03, 10.16, 1.84], [5.21, 3.06, 8.35], [2.37, 4.6, 7.01], [4.47, 3.09, 0.61], [6.09, 2.15, 5.84], [5.43, 5.84, 7.65], [2.79, 6.92, 8.2], [9.84, 9.98, 1.96], [2.9, 2.17, 8.65], [7.39, 8.69, 3.22], [6.67, 0.48, 8.05], [5.02, 7.98, 10.14], [3.34, 10.42, 4.27], [8.8, 7.42, 1.1], [5.18, 0.68, 10.15], [1.13, 0.53, 0.27], [10.66, 6.69, 8.66], [1.81, 8.99, 6.19], [0.06, 3.86, 8.91], [10.34, 3.85, 6.24], [8.15, 2.49, 9.41], [9.27, 0.28, 10.58]], "Sn": [[9.31, 6.57, 10.1], [9.12, 8.23, 7.13], [7.31, 0.47, 6.12], [3.71, 9.54, 6.07], [8.94, 5.08, 5.36], [7.34, 0.65, 10.01], [3.21, 8.62, 9.43], [2.76, 6.59, 2.91], [1.33, 5.39, 8.6], [0.68, 7.97, 4.87], [10.35, 2.35, 4.86], [6.18, 6.59, 9.32], [4.57, 1.25, 4.63], [7.56, 2.32, 2.87], [6.04, 4.0, 6.77], [0.16, 10.32, 9.63], [3.7, 6.14, 6.42], [9.55, 2.71, 7.96], [10.76, 4.45, 2.06], [9.07, 9.76, 3.81], [8.05, 6.77, 2.87], [10.63, 1.17, 1.59], [4.63, 0.97, 8.31], [4.92, 1.26, 1.28], [5.32, 4.84, 1.48], [2.45, 2.63, 6.6], [3.14, 9.74, 2.32]]}}, "density": {"method": "The volume that VASP's r²SCAN+rVV10 gave after the learned potential's quench.", "known_error": "It was 4% from the measured density (root mean square) in 45 oxide glasses and dense films.", "g_per_cm3": 5.99}, "thermal_conductivity": {"method": "Calculated by the harmonic theory of Allen and Feldman, in r²SCAN+rVV10 without spin, by our plane-wave PAW DFT code. That relaxed the cell's atoms again at its volume, to 0.003 eV/Å, and found its force constants by perturbation theory, at 500 eV and Γ. They were interpolated to 4×4×4 wavevectors, with the long-ranged forces of the Born charges. A mode's diffusivity sums its couplings to the others by the heat flux, and we gave that sum's delta function a Gaussian's standard deviation of 1.1 meV, which is four spacings of the lower half of the modes. The modes have Bose–Einstein statistics, and the structure is frozen at every temperature. Anharmonicity, the long free paths of sound waves, any electrons' heat and a film's interfaces are left out.", "known_error": "It usually reads low, and it failed its check on films. For about 55 bulk oxide glasses at room temperature, it gave a median 0.8 of the measured value, and 0.65 to 1.1 for eight in ten. About a quarter of those were measured as diffusivities, which we multiplied by our own heat capacities. For 19 oxide and nitride films the median was 0.8 too, but that range was 0.5 to 1.6, and it predicted the changes between one laboratory's films no better than assuming none. In–Zn and In–Ga–Zn oxides read 0.45 to 0.75, and no oxide of Hf or Zr could be checked. Other temperatures are nearly unchecked, and the cold values can be much lower still, as Si₃N₄'s was at 100 K.", "at_300_k_w_per_m_k": 0.808, "along_x_y_and_z_at_300_k_w_per_m_k": [0.784, 0.818, 0.821], "by_temperature_w_per_m_k": {"100 K": 0.429, "150 K": 0.578, "200 K": 0.683, "250 K": 0.756, "300 K": 0.808, "400 K": 0.871, "500 K": 0.907, "600 K": 0.928}}, "dielectric_response": {"method": "Perturbation theory in r²SCAN+rVV10 by our DFT code, on a shifted 2×2×2 mesh, with the ions' part from the harmonic modes at Γ. One soft mode can dominate that part in a cell.", "known_error": "These weren't themselves checked against measurements. In 356 oxide cells both constants were a median 2% above those of a method in VASP, whose static constant erred by about 25% against measured oxides. That one was 1.6 to 1.8 times too high for five of nine films with much La or Zr, and only 0.4 to 0.6 of the four highest measured constants, those of Nb₂O₅, SrTa₂O₆, LaLuO₃ and a bismuth borate.", "electronic_dielectric_constant": 4.04, "static_dielectric_constant": 13.9, "mean_born_charges_e": {"Ga": 2.89, "Mg": 2.21, "O": -2.02, "Sn": 4.01}}, "notes_on_the_results": {"remarks": ["1 of the 6 melts showed Bragg peaks at first, and ended amorphous only when cooled again, faster."]}, "run_times": ["r²SCAN+rVV10 relaxation, perturbation theory with a field and Allen–Feldman sums in our DFT code (100 atoms): 732 s on 16 vCPUs (AMD EPYC)."]}